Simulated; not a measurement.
{"property": "XPS core-level shifts at a defect", "host": "bixbyite In₂O₃", "formula": "In2O3", "space_group": "Ia-3", "defect": "Si on a site of In next to an interstitial H", "symbol": "Si_In–H_i(+2)", "charge": 2, "series": ["Core-level shifts of Si in bixbyite In₂O₃", "Core-level shifts of the host's atoms around a guest on a site of In next to an interstitial H in bixbyite In₂O₃"], "method": "Every value is calculated by DFT, and not measured, in the plane-wave PAW program VASP 6.6.1. The cell has 160 sites, on a lattice from r²SCAN in our DFT code, with one mean-value k-point, a cutoff of 410 eV and the PAW files H, In_d, O and Si_GW. The start is the lowest state of this charge in an earlier search of many sites, shapes and spins, in r²SCAN and HSE06. Its relaxation is in the meta-GGA r²SCAN, as a closed shell. That state's bonds, charges and core levels are used to choose at most three atoms, within 5.5 Å of the defect. On that structure, r²SCAN, the screened hybrid HSE06 and the GGA PBEsol give each one's binding energy as the difference of two total energies (ΔSCF), without and with a whole core hole. Its electron leaves the cell, the valence electrons relax, and the atoms and the other core electrons are held. The hole has no spin, and there is no spin–orbit coupling. Such an energy holds a constant of the PAW file, so only its shift is given, from a reference in the same supercell. Our own code aligns each cell with the perfect one by its far atoms' core levels, and takes out the potential of a charged defect's images, as Kumagai and Oba's point charges (Phys. Rev. B 89, 195205) in the crystal's calculated static permittivity. Bader charges are from critic2, with the smooth valence density summed in the whole density's basins, so they can differ from all-electron ones. The warm-ups start from neutral atoms' density, which in a charged cell draws a harmless warning from VASP's mixer (BRMIX).", "definitions": "A positive shift is to a higher binding energy. It's that between two peaks of one sample, with one Fermi level, in the limit of few defects. A defect that moves the Fermi level also moves all the peaks together, which isn't counted. A charged defect's own potential is counted, with no screening by free carriers or by a nearby defect of the other sign. The initial-state part is from the Kohn–Sham core level in the ground state, and the screening part is the rest, which is negative where the electrons screen the hole better than at the reference. The final state is the one that an SCF with a closed shell reached, and there are no satellites, widths or intensities. Few atoms lie beside a dilute defect, so a shift doesn't show that its peak could be seen. A small v is a vacancy.", "lab_check": "This method missed its lab check, whose mark was a mean miss of 25%. On 36 shifts of a host's atom with one or two known bonds changed, r²SCAN's mean miss was 0.63 eV, or 56% of the measured shifts' mean size (59% in HSE06 and 52% in PBEsol). Of the 34 that were measured at 0.3 eV or more, it gave 33 the right sign and 1 almost no shift, but it gave the smaller shift of Si–H in silicon the wrong sign. All are lines of O, C, Si, Ge or As, so no metal's line was checked, and none was measured at a lone defect in a bulk crystal. They are of the same bond at a surface, at an interface or in a film, where its strain, screening and charge differ. Our shift was too large in 13 of the 14 where our defect was charged (mostly O–H), and too small in 15 of the 22 where it was neutral. On 6 shifts between two forms of a guest, mostly in heavily doped or implanted samples, r²SCAN's mean miss was 2.55 eV (89%), with every sign right. Most of that miss is from two shifts in SiO₂ between forms of opposite charge, which it made about 2.5 times too large.", "known_error": "In our tests in r²SCAN, a cell about twice as large moved 35 shifts at 16 charged defects by a mean 0.02 eV (1.5% of their mean size) and at most 0.08, and 12 shifts at 6 neutral ones by a mean 0.04 eV (6%) and at most 0.15, at a deep defect in silicon. A cutoff of 600 eV with harder PAW files for the light elements moved 20 shifts by a mean 0.01 eV (0.7%). Like atoms' core levels in the perfect cells differ by up to 0.04 eV, and mostly by under 0.01, so a shift of under 0.1 eV means little. Searching 61 defects again, with three times the random moves, found a lower state at 7 of their 183 stable charges (4%).", "notes": ["H has no core level.", "In our tests on a few gas molecules, the frozen core of this PAW file for Si made Si 2p shifts about 10% larger than all-electron ΔSCF's in PySCF with bonds to F or Cl, and about 20% with bonds to O."], "lines": [{"line": "Si 2p", "atom": "Si1", "which": "the defect's own Si", "neighbours_in_r²SCAN": "4 O at 1.67 to 1.69 Å", "Bader_charge_in_r²SCAN_e": 3.16, "against": "the line of Si_In(+1) in the same crystal", "shift_eV": {"r²SCAN": -0.11, "HSE06": -0.12, "PBEsol": -0.13}, "agreement_between_methods": "The three methods agree on the sign. They span 0.02 eV, or 17% of their mean size.", "parts_in_r²SCAN_eV": {"initial_state": -0.41, "screening": 0.3}, "alignment_and_images_included_in_r²SCAN_eV": 0.29, "reference_sites_in_r²SCAN": [{"neighbours": "6 O at 1.86 Å", "Bader_charge_e": 3.18}]}, {"line": "O 1s", "atom": "O3", "which": "an O that is bonded to H, and is on or near a site of its own, 1.0 Å from the nearest part of the defect", "neighbours_in_r²SCAN": "1 H at 0.98 Å, 3 In at 2.16 to 2.23 Å and 1 O at 2.53 Å", "Bader_charge_in_r²SCAN_e": -1.33, "against": "the line of O in the perfect crystal", "shift_eV": {"r²SCAN": 2.47, "HSE06": 2.49, "PBEsol": 2.26}, "agreement_between_methods": "The three methods agree on the sign. They span 0.23 eV, or 10% of their mean size.", "parts_in_r²SCAN_eV": {"initial_state": 1.71, "screening": 0.76}, "alignment_and_images_included_in_r²SCAN_eV": 0.52, "reference_sites_in_r²SCAN": [{"neighbours": "4 In at 2.13 to 2.23 Å", "Bader_charge_e": -1.29}]}, {"line": "In 3d", "atom": "In19", "which": "the In whose bonds the defect changes most, or one of several such, which is on or near a site of its own, 3.8 Å from the nearest part of the defect", "neighbours_in_r²SCAN": "6 O at 2.08 to 2.57 Å", "Bader_charge_in_r²SCAN_e": 1.91, "against": "the line of In on the same kind of site in the perfect crystal", "shift_eV": {"r²SCAN": 0.89, "HSE06": 0.91, "PBEsol": 0.84}, "shift_from_the_mean_line_of_all_its_sites_eV": {"r²SCAN": 0.9, "HSE06": 0.93, "PBEsol": 0.85}, "agreement_between_methods": "The three methods agree on the sign. They span 0.07 eV, or 8% of their mean size.", "parts_in_r²SCAN_eV": {"initial_state": 0.91, "screening": -0.02}, "alignment_and_images_included_in_r²SCAN_eV": 0.46, "reference_sites_in_r²SCAN": [{"share": 0.25, "neighbours": "6 O at 2.18 Å", "Bader_charge_e": 1.94, "shift_from_the_mean_eV": -0.04}, {"is_this_atom's": true, "share": 0.75, "neighbours": "6 O at 2.13 to 2.23 Å", "Bader_charge_e": 1.93, "shift_from_the_mean_eV": 0.01}]}], "structure_in_r²SCAN": {"shape": "One Si lies 0.30 Å from a 6-fold site of In, with 4 O at 1.67 to 1.69 Å. One H lies between the sites, with 1 O at 0.98 Å. Those two atoms are 3.90 Å apart. The site of In that holds Si is of kind 2 of 2, which has 6 O at 2.13 to 2.23 Å in the perfect crystal.", "largest_force_eV_per_Å": 0.04, "triplet_above_the_closed_shell_at_this_structure_and_k_point_eV": 2.26, "nearest_and_most_shifted_atoms": {"columns": "atom, x, y and z (Å from the defect's middle), Bader charge (e), and initial-state shift (eV; In 3d, O 1s and Si 2p) from its own site in the perfect crystal, or for one of the defect's own atoms from its reference", "rows": ["Si1 1.178 1.236 -0.942 +3.16 -0.41", "H2 -1.178 -1.236 0.943 +0.65 –", "O3 -0.587 -0.555 0.547 -1.33 +1.71", "O4 2.250 2.114 -1.872 -1.49 +0.99", "O5 0.369 0.171 -1.968 -1.49 +0.90", "O6 0.332 2.151 0.198 -1.49 +0.91", "O7 2.201 0.320 0.050 -1.48 +1.10", "O8 -2.288 -2.409 0.255 -1.30 +0.59", "In9 -1.323 -1.277 -1.356 +1.94 +0.98", "O10 0.093 -2.500 2.582 -1.28 +0.57", "O11 -2.722 -0.097 2.554 -1.29 +0.50", "In12 1.279 -0.987 1.680 +1.94 +0.78", "In13 -1.282 1.264 1.597 +1.94 +1.00", "O14 -0.421 2.819 -2.306 -1.26 +0.04", "In15 -1.338 -3.876 1.610 +1.94 +0.51", "In16 -3.881 -1.637 1.606 +1.93 +0.47", "O17 0.035 -2.758 -2.076 -1.26 +0.92", "In18 1.263 -1.625 -3.449 +1.92 +0.91", "In19 1.260 4.113 1.568 +1.91 +0.91"]}, "references": {"Si_In(+1)": "One Si lies on a 6-fold site of In, with 6 O at 1.86 Å. The site of In that holds Si is of kind 1 of 2, which has 6 O at 2.18 Å in the perfect crystal."}, "primitive_cell_Å": ["5.0785 5.0785 5.0785", "5.0785 -5.0785 -5.0785", "-5.0785 5.0785 -5.0785"], "supercell_matrix": [[-1, 1, 0], [-1, -1, -2], [-1, -2, -1]], "nearest_image_Å": 14.4}, "run_times": ["r²SCAN relaxation in VASP, with core levels and a triplet's single point, 2 runs (160 to 161 atoms): 1,347 to 1,571 s each on 16 vCPUs (AMD EPYC).", "r²SCAN relaxation of the perfect cell in VASP, with core levels and Bader charges (160 atoms): 545 s on 16 vCPUs (AMD EPYC).", "r²SCAN single point in VASP, and its Bader charges in critic2, 3 runs (160 to 161 atoms): 360 to 965 s each on 16 vCPUs (AMD EPYC, Intel Xeon).", "r²SCAN single points without a core hole and with each, in VASP, from a semilocal warm-up, 4 runs (160 to 161 atoms): 712 to 3,499 s each on 16 vCPUs (AMD EPYC, Intel Xeon).", "HSE06 single point without a core hole, in VASP, from a semilocal warm-up, 3 runs (160 to 161 atoms): 1,614 to 2,853 s each on 16 vCPUs (AMD EPYC, Intel Xeon).", "HSE06 single point with a core hole, in VASP, from a semilocal warm-up, 7 runs (160 to 161 atoms): 1,408 to 3,019 s each on 16 vCPUs (AMD EPYC, Intel Xeon).", "PBEsol single points without a core hole and with each, in VASP, from a semilocal warm-up, 4 runs (160 to 161 atoms): 420 to 1,126 s each on 16 vCPUs (AMD EPYC, Intel Xeon).", "PBEsol single point without a core hole, in VASP, from a semilocal warm-up (160 atoms): 215 s on 16 vCPUs (AMD EPYC)."]}